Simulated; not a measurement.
{"formula": "Gd2(CN2)NCl", "space_group": "Cmmm", "property": "effective masses", "method": {"name": "r²SCAN without spin–orbit coupling or phonons, as the bare bands' conductivity masses, averaged over each edge's carriers at 300 K", "program": "The DFT code and BoltzTraP2 26.3.1", "known_error": "We have no test on magnets, whose masses depend strongly on the functional."}, "notes": ["A carrier's mass is the harmonic mean over directions.", "The distance to the next band is the least at one k-point, among the states within 0.1 eV of the edge.", "Spin–orbit coupling on its heavy atoms can change the masses markedly.", "The moments are held in their order, which a real crystal may have lost at 300 K. Another order, even of nearly the same energy, can halve or double a heavy mass.", "The remaining notes are on the crystal's structure and ground state.", "The gap in r²SCAN is typically 20 to 30% too narrow, by our tests.", "r²SCAN can choose the wrong magnetic order, or give one to a crystal that really has none."], "caution": "The crystal's structure or ground state is in some doubt; see the notes after the results.", "structure": {"cell": {"a": 9.221, "b": 13.072, "c": 3.744}, "sites": [["Gd", "4g", 0.2136, 0, 0], ["Gd", "4j", 0, 0.366, 0.5], ["C", "4e", 0.25, 0.25, 0], ["N", "4h", 0.3442, 0, 0.5], ["N", "8p", 0.17, 0.3246, 0], ["Cl", "4j", 0, 0.1229, 0.5]], "relaxed_in": "r²SCAN", "starting_structure": "a calculated one, made by putting other elements into a structure from the Materials Project or the Crystallography Open Database and relaxing it with the learned potential PET-OMat"}, "values": {"electron_mass_mₑ": 1.0, "electron_masses_by_direction_mₑ": {"along c": 0.95, "along b": 1.0, "along a": 1.1}, "electron_density_of_states_mass_mₑ": 0.96, "effective_density_of_conduction_states_at_300_K_per_cm3": 2.4e+19, "distance_to_the_next_conduction_band_of_its_spin_eV": 0.42, "hole_mass_mₑ": 1.5, "hole_masses_by_direction_mₑ": {"along c": 0.67, "along b": 3.1, "along a": 4.5}, "hole_density_of_states_mass_mₑ": 1.9, "effective_density_of_valence_states_at_300_K_per_cm3": 6.3e+19, "distance_to_the_next_valence_band_of_its_spin_eV": 0.39}, "ground_state": {"method": "r²SCAN", "program": "dft", "energy_above_hull_meV_per_atom": 0, "magnetic_order": "antiferromagnetic", "kind_of_order_is_decided_in_this_method": false}, "notes_on_the_results": {"notes": ["The magnetic cell is twice as large as the crystal's primitive cell. That folds the bands, so the next band can be the same one, brought from another wavevector.", "The remaining notes are on the crystal's structure and ground state.", "The magnetic order is undecided, since the lowest states are too close to rank with confidence."]}, "run_times": {"this_property": ["r²SCAN single point with band energies, 5 runs (28 atoms, 96 k-points, spin-polarised): from 90 s (bands at 30 k-points) to 4.0 min (bands at 320 k-points) on 16 vCPUs (Intel Xeon), summing to 15 min.", "BoltzTraP2, band interpolation and Boltzmann transport (28 atoms, 8 bands, 301 irreducible k-points): 4 s on 4 vCPUs (Intel Xeon).", "Together these used 4.1 vCPU-hours."]}}